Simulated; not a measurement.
{"material": "amorphous Si₅₀Al₁₈Sr₁₈Ti₁₄ oxide", "family": "silicate glasses and oxynitrides", "design": {"base": "Si", "second": "Al", "second_percent": 18, "third": "Ti", "third_percent": 14, "fourth": "Sr", "fourth_percent": 18, "nitrogen": 0}, "nominal_atomic_percent": {"Al": 6.59, "O": 63.37, "Si": 18.32, "Sr": 6.59, "Ti": 5.13}, "method": "The learned potential PET-MAD-S 1.6 cooled 6 melts of about 98 atoms (starting temperature 3500 to 4300 K) at 77 to 96 K/ps, with its pressure corrected to DFT's, to 45% of their starting temperature, and then to 300 K in a few ps. r²SCAN+rVV10 then relaxed each glass's atoms and volume at 0 K. Springs kept the hot anions from pairing. So fast a quench leaves more disorder than a real glass has, and the composition may really crystallise or unmix. VASP then calculated the cells in r²SCAN+rVV10 at one k-point, without spin. A cell counts as relaxed if no force is over 0.15 eV/Å. A learned potential proposes how the ions follow a strain or a field, and directions in which it slides are pinned. That can leave one cell's modulus a fifth too high. The moduli are Voigt's averages, an upper bound. Neighbours are counted within 1.32 times the cation's usual distance to its three nearest anions, and their means are over the cations. The mean bond length averages each kind of bond's median. The formation energy is from the elements' crystals and molecules, whose runs had their own cutoff and k-meshes, with no correction. The electrons' responses are plain r²SCAN's. The spectrum is of independent electrons on a finer mesh, with the empty bands raised by HSE06's shift. Tauc's line is fitted where α is 30,000 to 200,000 per cm, and no gap is given where it ends well below the cells' lowest transitions. The index is at 633 nm, from ε∞ in a finite field, with that spectrum's dispersion.", "check_against_measurements": {"summary": "Against measurements on dense films and bulk glasses of oxides and oxynitrides, this method's mean error, and its root-mean-square error in a change, were: density 1% low and 5% (45 cases); Young's modulus 18% low and 21% (29 cases); index 1% high and 3% (34 cases); dielectric constant κ 3% low and 37% (76 cases); Tauc gap 13% low and 23% (31 cases, and 1 with no value). Over amorphous materials of all sorts, they were 1% high and 2% for 50 bond lengths, and 1% high and 13% for 53 coordination numbers. No formation energy or thermal conductivity was compared.", "properties": {"density": {"bar": "met", "least_change_taken_as_resolved": "12%"}, "Young's modulus": {"bar": "missed, with an error in a change of 21% (23% among films), against a bar of 11% and 64% for predicting no change", "least_change_taken_as_resolved": "26%"}, "refractive index": {"bar": "missed, with an error in a change of 4.1% among films, against a bar of 3.5% and 19% for predicting no change", "least_change_taken_as_resolved": "7%"}, "dielectric constant κ": {"bar": "missed, with an error in a change of 37% (45% among films), against a bar of 15% and 90% for predicting no change", "least_change_taken_as_resolved": "45%"}, "Tauc gap": {"bar": "missed, with an error in a change of 23%, against a bar of 9% and 39% for predicting no change", "least_change_taken_as_resolved": "26%"}, "mean bond length": {"bar": "missed, with an error in a change of 2.7% among films, against a bar of 2% and 22% for predicting no change", "least_change_taken_as_resolved": "4%"}, "mean coordination number": {"bar": "missed, with an error in a change of 13% (15% among films), against a bar of 10% and 69% for predicting no change", "least_change_taken_as_resolved": "17%"}}}, "density_g_per_cm3": {"mean": 3.054, "standard_error": 0.035, "cells": 5}, "youngs_modulus_gpa": {"mean": 72.683, "standard_error": 4.368, "cells": 5}, "refractive_index": {"mean": 1.663, "standard_error": 0.009, "cells": 3}, "static_dielectric_constant": {"mean": 7.546, "standard_error": 0.454, "cells": 3}, "tauc_gap_ev": {"mean": 4.843, "standard_error": 0.157, "cells": 3}, "mean_coordination": {"mean": 4.749, "standard_error": 0.044, "cells": 5}, "mean_bond_length_angstrom": {"mean": 1.966, "standard_error": 0.012, "cells": 5}, "formation_energy_ev_per_atom": {"mean": -3.148, "standard_error": 0.004, "cells": 5}, "reuss_lower_bound_on_youngs_modulus_gpa": 64.49, "neighbours": {"Al": {"O": {"number": 4.188, "median_distance_angstrom": 1.764}}, "O": {"Al": {"number": 0.432, "median_distance_angstrom": 1.764}, "Si": {"number": 1.165, "median_distance_angstrom": 1.627}, "Sr": {"number": 0.752, "median_distance_angstrom": 2.654}, "Ti": {"number": 0.394, "median_distance_angstrom": 1.879}}, "Si": {"O": {"number": 4.011, "median_distance_angstrom": 1.627}}, "Sr": {"O": {"number": 7.281, "median_distance_angstrom": 2.654}}, "Ti": {"O": {"number": 4.88, "median_distance_angstrom": 1.879}}}, "spectrum": {"note": "Near and below the gap it includes the defect states that so fast a quench leaves.", "photon_energy_ev": [3.8, 4.3, 4.8, 5.3, 5.8, 6.3, 6.8, 7.3, 7.8], "epsilon_2": [0.0, 0.0, 0.039, 0.116, 0.384, 0.881, 1.144, 1.115, 1.268]}, "notes_on_the_results": {"remarks": ["Cell 1 gave no relaxation. The relaxation stalled.", "HSE06's highest filled and lowest empty levels at Γ, which may be a defect's, lie 4.26, 4.68, 4.54 eV apart in the cells. It puts the six levels on each side of the gap 1.33 eV further apart, on average, than r²SCAN does.", "Tauc's line is fitted to the cells' mean r²SCAN spectrum of independent electrons, raised by that much, where α is 30,000 to 200,000 cm⁻¹. α first reaches 10,000 cm⁻¹ at 5.10 eV and 100,000 cm⁻¹ at 6.10 eV.", "The cells' own indices are 1.650, 1.660, 1.679, and those cells' mean density is 3.086 g/cm³."]}, "run_times": ["melt and quench on the learned potential PET-MAD-S 1.6 (with VASP's single points, to correct its pressure), 6 runs (96 to 101 atoms): 6,703 to 8,510 s each on 4 vCPUs (AMD EPYC).", "r²SCAN+rVV10 relaxation in VASP, 6 runs (96 to 101 atoms): 393 to 2,791 s each on 16 vCPUs (AMD EPYC, Intel Xeon).", "r²SCAN response to a field in VASP, 3 runs (96 to 101 atoms): 791 to 2,065 s each on 16 vCPUs (AMD EPYC, Intel Xeon).", "r²SCAN+rVV10 force constants in VASP, 3 runs (96 to 101 atoms): 627 to 715 s each on 16 vCPUs (AMD EPYC, Intel Xeon).", "r²SCAN+rVV10 elastic constants in VASP, 5 runs (96 to 101 atoms): 787 to 1,897 s each on 16 vCPUs (AMD EPYC, Intel Xeon).", "HSE06 levels in VASP, 3 runs (96 to 101 atoms): 140 to 168 s each on 16 vCPUs (AMD EPYC).", "r²SCAN optical spectrum in VASP, 3 runs (96 to 101 atoms): 489 to 800 s each on 16 vCPUs (AMD EPYC)."]}